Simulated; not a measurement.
{"formula": "C28H22N2Nd2O18", "space_group": "P-1", "property": "Bader charges", "method": {"name": "r²SCAN+rVV10, with Bader's analysis of the density", "program": "our DFT code", "known_error": "In our tests on ten compounds of lanthanides with 4f in the core, our DFT code's charge on the lanthanide was 0.03 to 0.08 e higher than VASP's, and no other element's differed by more."}, "notes": ["Sites are numbered by element in the order of the structure's list, and are given only where an element's atoms differ by 0.05 e or more.", "A Bader charge is not an oxidation state: in a salt it's usually smaller, and in an alloy it also counts how the atoms share the space.", "Our own script averages the atoms' charges, and gives any maximum of the density on a bond between two like atoms of a non-metal or metalloid to those atoms.", "The remaining notes are on the crystal's structure and ground state.", "Nd is calculated as trivalent, with its 4f electrons held in the core, so their moment and levels are left out. Its PAW file is pslibrary's, regenerated with an added f projector that was set by agreement with VASP.", "The gap in r²SCAN+rVV10 is usually too narrow, but the 4f levels that are left out, above all Pr's and Tb's, can really lie inside a wide gap, and make the real one narrower still."], "values": {"mean_charges_e": {"N": -1.38, "H": 0.3, "Nd": 2.35, "C": 0.51, "O": -1.27}, "charges_of_unlike_sites_e": {"H1": 0.09, "H2": 0.63, "H3": 0.1, "H4": 0.64, "H5": 0.16, "H6": 0.19, "H7": 0.59, "H8": 0.11, "H9": 0.09, "H10": 0.62, "H11": 0.06, "C1": 0.42, "C2": -0.01, "C3": 1.75, "C4": 0.02, "C5": 0.31, "C6": 0.36, "C7": 0.0, "C8": 0.88, "C9": 0.0, "C10": -0.01, "C11": -0.02, "C12": 1.75, "C13": 0.0, "C14": 1.74, "O1": -1.28, "O2": -1.28, "O3": -1.29, "O4": -1.28, "O5": -1.23, "O6": -1.28, "O7": -1.26, "O8": -1.25, "O9": -1.29}, "mean_basin_volumes_Å3": {"N": 11.8, "H": 4.5, "Nd": 15.6, "C": 9.2, "O": 15.7}}, "structure": {"cell": {"a": 7.275, "b": 8.508, "c": 11.87, "alpha": 74.52, "beta": 86.93, "gamma": 85.4}, "sites": [["N", "2i", 0.0076, 0.2061, 0.0661], ["H", "2i", 0.0603, 0.0996, 0.3552], ["H", "2i", 0.093, 0.115, 0.5637], ["H", "2i", 0.102, 0.3754, 0.8502], ["H", "2i", 0.0964, 0.304, 0.5309], ["H", "2i", 0.1408, 0.7278, 0.7961], ["H", "2i", 0.1794, 0.1323, 0.9392], ["H", "2i", 0.2118, 0.1591, 0.7177], ["H", "2i", 0.3636, 0.7549, 0.9123], ["H", "2i", 0.3903, 0.956, 0.0818], ["H", "2i", 0.4176, 0.1316, 0.7445], ["H", "2i", 0.4291, 0.3817, 0.9278], ["Nd", "2i", 0.2989, 0.689, 0.4964], ["C", "2i", 0.024, 0.8024, 0.8182], ["C", "2i", 0.0453, 0.6279, 0.1313], ["C", "2i", 0.0753, 0.4825, 0.3399], ["C", "2i", 0.0882, 0.1009, 0.2646], ["C", "2i", 0.1166, 0.703, 0.0211], ["C", "2i", 0.1586, 0.1215, 0.032], ["C", "2i", 0.1624, 0.5584, 0.2229], ["C", "2i", 0.2382, 0.9999, 0.2339], ["C", "2i", 0.2744, 0.0241, 0.1116], ["C", "2i", 0.3066, 0.6973, -0.0015], ["C", "2i", 0.3542, 0.5581, 0.2031], ["C", "2i", 0.4073, 0.0432, 0.515], ["C", "2i", 0.423, 0.6224, 0.0895], ["C", "2i", 0.4888, 0.4815, 0.2977], ["O", "2i", 0.0217, 0.2133, 0.574], ["O", "2i", 0.0808, 0.5707, 0.6575], ["O", "2i", 0.1648, 0.4756, 0.4299], ["O", "2i", 0.2668, 0.9602, 0.5361], ["O", "2i", 0.2948, 0.1193, 0.7817], ["O", "2i", 0.3342, 0.8939, 0.3081], ["O", "2i", 0.4077, 0.1889, 0.5164], ["O", "2i", 0.4277, 0.6515, 0.7039], ["O", "2i", 0.4823, 0.4449, 0.6244]], "relaxed_in": "r²SCAN+rVV10", "starting_structure": "a measured one from the Crystallography Open Database"}, "ground_state": {"method": "r²SCAN+rVV10", "program": "our DFT code", "energy_above_hull_meV_per_atom": 172, "magnetic_order_without_4f_moments": "none"}, "run_times": {"this_property": ["Our DFT code, r²SCAN+rVV10 single point with Bader charges (72 atoms, 72 k-points): 61 s on 16 vCPUs (AMD EPYC)."]}}